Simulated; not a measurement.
{"formula": "CoC4N2H4Cl2", "space_group": "Cmmm", "property": "relaxed structure and formation energy", "method": {"name": "r²SCAN+rVV10", "program": "dft", "known_error": "On molecular and organic crystals with hydrogen in our tests, none with a Hubbard U, it put 14 formation energies 0.1 eV per atom below their measured enthalpies, and made volumes 5% too small, on average. Its competing phases and elements may have used any of our builds. Put on one zero, their energies agreed within 0.13 meV per atom in nine of ten, but about one magnetic run in fifty ended in another state."}, "notes": ["The hull is built from a list of measured and predicted phases of these elements, in the same method. Most of those were relaxed by a learned potential and then loosely by DFT, which in a few left the potential's cell as it was.", "In our tests the cohesive energies of 22 transition metals missed by 0.4 eV per atom on average, and a compound carries its elements' errors in proportion.", "The formation energy leaves out zero-point energy, which matters with so much hydrogen.", "An organic compound can lie far above the hull and still keep, since its bonds change only over high barriers.", "The formation energy is relative to ferromagnetic fcc Co (lower in r²SCAN+rVV10 than its usual form), graphite, N₂ molecules, H₂ molecules and Cl₂ molecules.", "Our list of phases has no other structure of this formula, so none was compared.", "Its gap is called direct or indirect in the zone of the magnetic cell, which is twice as large as the crystal's primitive cell and folds its bands.", "Without a U, the gap in r²SCAN+rVV10 of a compound with moments on an open d shell can be several times too narrow.", "r²SCAN+rVV10 can choose the wrong magnetic order, or give one to a crystal that really has none."], "caution": "Some of these results are doubtful; see the notes after them.", "values": {"formation_energy_eV_per_atom": -0.271, "energy_above_hull_meV_per_atom": 182, "cohesive_energy_eV_per_atom": 4.69, "band_gap_eV": 1.53, "gap_is_direct": true, "least_direct_gap_eV": 1.53, "density_g_per_cm3": 2.38, "volume_Å3_per_atom": 11.28, "magnetic_order": "antiferromagnetic", "kind_of_order_is_decided_in_this_method": true, "net_moment_μB_per_formula_unit": 0.0, "dimensions_of_bonding": 2, "is_polar": false, "nearest_neighbours_Å": {"C–H": 1.08, "C–N": 1.34, "Co–N": 2.11, "Co–Cl": 2.44}, "neighbours": {"Co": "2 N at 2.11 Å (180° apart) and 4 Cl at 2.44 Å [CoN₂Cl₄ octahedron]", "C": "1 H at 1.08 Å, 1 N at 1.34 Å and 1 C at 1.38 Å (N–C–C 122°)", "N": "2 C at 1.34 Å (117° apart) and 1 Co at 2.11 Å", "H": "1 C at 1.08 Å", "Cl": "2 Co at 2.44 Å (91° apart)"}, "shortest_distances_of_other_pairs_Å": {"Co–Co": 3.49}, "lowest_mixture_of_other_formulas": [{"formula": "NH4Cl", "space_group": "P-43m", "share_of_atoms": 0.462, "formation_energy_eV_per_atom": -0.706, "structure_is_from": "the Materials Project"}, {"formula": "C", "share_of_atoms": 0.308}, {"formula": "CoCl2", "space_group": "R-3m", "share_of_atoms": 0.115, "formation_energy_eV_per_atom": -1.074, "structure_is_from": "the Materials Project"}, {"formula": "N2", "space_group": "P4_2/mnm", "share_of_atoms": 0.077, "formation_energy_eV_per_atom": -0.047, "structure_is_from": "the Materials Project"}, {"formula": "Co", "share_of_atoms": 0.038}], "energy_above_that_mixture_meV_per_atom": 182}, "measured": ["Measured at 180 K: a = 7.104 Å, b = 12.001 Å and c = 3.538 Å (Campos et al., CrystEngComm, 2014; COD 7218183). The relaxed volume is 2.7% smaller. In the measured cell, the relaxed fractional coordinates put every atom but H within 0.02 Å of its measured place, and every H within 0.15 Å. A measured place of H is often rough, above all where it was found with X-rays, which hardly see H and put it too near the atom that it is bonded to.", "Measured: volume 11.60 Å³/atom (180 K, diffraction)."], "structure": {"cell": {"a": 6.994, "b": 12.016, "c": 3.491}, "sites": [["Co", "2a", 0, 0, 0], ["C", "8p", 0.0989, 0.4051, 0], ["N", "4g", 0.3011, 0, 0], ["H", "8p", 0.178, 0.328, 0], ["Cl", "4j", 0, 0.1422, 0.5]], "relaxed_in": "r²SCAN+rVV10", "before_relaxation": {"source": "a measured one from the Crystallography Open Database", "space_group": "Cmmm", "cell": {"a": 7.104, "b": 12.001, "c": 3.538}, "sites": [["Co", "2a", 0, 0, 0], ["C", "8p", 0.0975, 0.4055, 0], ["N", "4g", 0.3033, 0, 0], ["H", "8p", 0.1625, 0.3363, 0], ["Cl", "4j", 0, 0.1418, 0.5]]}}, "notes_on_the_results": {"notes": ["DFT reaches this structure both by itself and after a learned potential has taken the relaxation's first steps. No distortion of lower symmetry was looked for, except any that an order of spins or orbitals brings, so the crystal may be unstable against one.", "Through its 2 N and 4 Cl, Co shares edges with 2 Co. That count leaves out C.", "The strongest bonds, judged by their lengths, form layers, and the shortest contact between those is H–H at 2.13 Å. Between atoms other than H it is C–Cl at 3.68 Å.", "In its magnetic order, a distortion strains the crystal by up to 0.4% and shifts atoms by up to 0.02 Å, which is averaged out in the structure that is given."]}, "run_times": {"relaxation_and_ground_state": ["r²SCAN+rVV10 single point, 5 runs (13 atoms, 64 k-points, spin-polarised): 18 to 80 s each on 4 vCPUs, summing to 3.2 min.", "r²SCAN+rVV10 single point, 24 runs (spin-polarised, light settings): from 9 s (26 atoms, 72 k-points) to 54 s (52 atoms, 96 k-points) on 16 vCPUs, summing to 7.0 min.", "r²SCAN+rVV10 relaxation, 7 runs (spin-polarised): from 13 s (13 atoms, 144 k-points, 10 steps) to 34 s (52 atoms, 30 k-points, 5 steps) on 16 vCPUs, summing to 2.6 min.", "r²SCAN+rVV10 relaxation (13 atoms, 288 k-points, spin-polarised, 2 steps): 13 s on 4 vCPUs (Intel Xeon 6975P-C).", "r²SCAN+rVV10 relaxation (26 atoms, 36 k-points, spin-polarised, 10 steps): 7 s on one H100 GPU.", "r²SCAN+rVV10 single point, 5 runs (13 atoms): from 7 s (120 k-points, light settings) to 15 s (384 k-points, spin-polarised) on 4 vCPUs, summing to 54 s.", "r²SCAN+rVV10 single point, 11 runs (spin-polarised, light settings): from 7 s (13 atoms, 192 k-points) to 30 s (52 atoms, 96 k-points) on 16 vCPUs (AMD EPYC), summing to 2.7 min.", "r²SCAN+rVV10 relaxation, 2 runs (13 atoms, spin-polarised, 7 steps): 69 s (120 k-points) and 3.5 min (256 k-points) on 4 vCPUs.", "r²SCAN+rVV10 relaxation, 4 runs (13 atoms, spin-polarised): from 21 s (256 k-points, 2 steps) to 98 s (256 k-points, 10 steps) on 16 vCPUs, summing to 3.8 min.", "r²SCAN+rVV10 single point with band energies, 3 runs (26 atoms, 128 k-points, spin-polarised): from 19 s (bands at 22 k-points) to 25 s (bands at 10 k-points) on 16 vCPUs (AMD EPYC), summing to 67 s.", "Together these used 5.2 vCPU-hours and 7 s of an H100."]}}